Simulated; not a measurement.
{"formula": "MgMn6O12", "space_group": "Cc", "property": "orbital make-up of the electronic states", "method": {"name": "r²SCAN+U (U = 1.7 eV on Mn), with Löwdin's projections of the states", "program": "our DFT code", "known_error": "In our tests on eleven compounds of Cr to Ni, VASP's U, which acts on other orbitals than our DFT code's, gave the d states 1 to 9 points more of the valence edge, in one made the lowest empty state another band's, and moved the d states' centre up by up to 0.4 eV and the anion's p down by up to 0.6 in the five where those were compared, while another choice of orbitals often changes a share by 10 to 60% of itself."}, "notes": ["Our DFT code projects the states on free atoms' orbitals, made orthogonal by Löwdin's method, and our own script averages over energy, so counts and shares are approximate.", "A shell's centre is the mean energy of the middle 80% of its filled states, over all its element's atoms, and its marks are the means around their 10% and 90% points. Its count includes its share of the bonds, so a formally empty shell has one too.", "What a shell has below the lowest energy that is counted, as in the 2s bands of N, O and F, is left out, so its count can be short.", "Energies are from the valence-band top, and states are counted down to −12 eV. A shell may have gaps between its marks, so its centre is a mean and needn't be a level. Weight in a distant band can pull a mark far out, and the centre too.", "The U lowers the filled states of the shell that it acts on and raises the empty ones, so these figures depend on its size.", "The shares of the highest filled and the lowest empty state are means over any states that are degenerate with them. Those within 0.3 eV can differ, since a flatter band nearby can outweigh that state.", "The rest of the states lies in shells that aren't named, such as most elements' outer s, or in no orbital, as between the atoms. Most metals' empty p shells aren't projected on, so their neighbours' counts and shares take in part of that weight.", "The remaining notes are on the crystal's structure and ground state.", "In our tests on oxides, the gap in r²SCAN with a U missed measured ones by 0.5 eV on average, and was about as often too wide as too narrow.", "r²SCAN+U can choose the wrong magnetic order, or give one to a crystal that really has none."], "caution": "The crystal's structure or ground state is in some doubt; see the notes after the results.", "values": {"filled_shells": {"Mn 3d": {"electrons_per_atom": 4.8, "centre_eV": -3.94, "lower_mark_eV": -6.3, "upper_mark_eV": -1.2}, "O 2p": {"electrons_per_atom": 5.0, "centre_eV": -3.34, "lower_mark_eV": -5.9, "upper_mark_eV": -1.0}}, "shares_within_0.3_eV_of_the_valence_band_top_percent": {"O 2p": 49, "Mn 3d": 46, "the rest": 5}, "shares_within_0.3_eV_of_the_conduction_band_bottom_percent": {"Mn 3d": 59, "O 2p": 33, "the rest": 8}, "shares_of_the_highest_filled_state_percent": {"O 2p": 50, "Mn 3d": 45, "the rest": 5}, "shares_of_the_lowest_empty_state_percent": {"Mn 3d": 61, "O 2p": 31, "the rest": 9}}, "structure": {"cell": {"a": 9.745, "b": 5.67, "c": 14.284, "beta": 94.14}, "sites": [["Mg", "4a", 0.0007, 0.126, -0.0002], ["Mn", "4a", 0.0156, 0.1245, 0.3042], ["Mn", "4a", 0.0213, 0.3743, 0.8013], ["Mn", "4a", 0.2333, 0.3751, 0.4717], ["Mn", "4a", 0.2669, 0.1246, 0.9741], ["Mn", "4a", 0.2697, 0.1236, 0.6544], ["Mn", "4a", 0.2697, 0.373, 0.1544], ["O", "4a", 0.1045, 0.3735, 0.3725], ["O", "4a", 0.1063, 0.1251, 0.8785], ["O", "4a", 0.1544, 0.1114, 0.5348], ["O", "4a", 0.1542, 0.3607, 0.0352], ["O", "4a", 0.1753, 0.1246, 0.204], ["O", "4a", 0.1766, 0.3752, 0.7032], ["O", "4a", 0.3521, 0.1418, 0.4292], ["O", "4a", 0.3545, 0.3751, 0.5874], ["O", "4a", 0.3531, 0.3909, 0.9297], ["O", "4a", 0.3641, 0.1245, 0.091], ["O", "4a", 0.4127, 0.1241, 0.7478], ["O", "4a", 0.4149, 0.3738, 0.2466]], "relaxed_in": "r²SCAN+U (U = 1.7 eV on Mn)", "starting_structure": "a calculated one from the Materials Project"}, "ground_state": {"method": "r²SCAN+U", "program": "our DFT code", "energy_above_hull_meV_per_atom": 25, "magnetic_order": "antiferromagnetic"}, "notes_on_the_results": {"notes": ["The remaining notes are on the crystal's structure and ground state.", "The electrons with a U may settle in several states, and this is the lowest that a search found in this cell."]}, "run_times": {"this_property": ["Our DFT code, r²SCAN+U single point with density of states (38 atoms, 75 k-points, 576-point k-mesh for the density of states, spin-polarised): 14 min on 16 vCPUs (AMD EPYC)."]}}